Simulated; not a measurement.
{"formula": "C10H14Cu2I2N4Se2", "space_group": "P2_1/c", "property": "point defect", "of": {"defect": "Cu vacancy"}, "method": {"name": "r²SCAN+rVV10 supercell at one k-point, searched from several starting structures in PBEsol, corrected for its size, and set against HSE06's band edges", "program": "VASP 6.6.1, with our DFT code for the band edges and the permittivity, and pydefect 0.10.1 for the correction"}, "notes": ["Charges from +3 to −1 were calculated, in a supercell of 136 atoms whose images lie 11.1 Å apart. There, at one mean-value k-point, away from Γ, VASP relaxed eight defect structures with PBEsol, and then, with r²SCAN+rVV10, the best at each charge that the defect held. A relaxation stops, often at its first step in the second functional, once it is predicted to gain under 4 meV more in the first or 8 meV in the second, and that gain is counted. One that runs out of steps may have up to 50 meV left. The size correction (after Kumagai and Oba) uses a static permittivity of 4.5 to 5.1 by axis.", "The remaining notes are on the crystal's structure and ground state.", "r²SCAN binds monovalent Cu in halides too weakly against divalent Cu and the metal, by 0.3 to 0.5 eV for each Cu atom in our tests against measurement. So it makes the real CuCl, CuBr and CuI unstable, and halides with less Cu too stable.", "r²SCAN+rVV10 puts Cu's and Ag's filled d levels too high, so such a compound's gap is typically 0.6 to 1.1 eV too narrow, and can close."], "caution": "Some of these results are doubtful; see the notes after them.", "values": {"host_band_gap_eV": 3.55, "stable_charges": [0, -1], "further_charges_may_be_stable": true, "transition_levels": [{"charges": "0/-1", "above_valence_band_eV": null, "below_conduction_band_eV": null}], "formation_energy_with_fermi_level_at_valence_band_top_eV": {"0": null, "-1": 1.01}, "formation_energy_with_fermi_level_in_mid_gap_eV": -0.76, "growth_for_these_energies": {"chemical_potentials_from_elements_at_0_K_eV": {"Cu": -0.26}, "in_equilibrium_with": ["the phases into which the crystal would decompose, in its place", "elemental C", "solid CuSe from our own calculations", "solid NH₃ from the Materials Project", "solid CH₄ from the Materials Project", "solid (NH₄)₂Se₅ (structure by analogy)"]}, "opposite_growth": {"chemical_potentials_from_elements_at_0_K_eV": {"Cu": -0.16}, "in_equilibrium_with": ["the phases into which the crystal would decompose, in its place", "elemental C", "solid CuSe from our own calculations", "solid NH₃ from the Materials Project", "solid CH₄ from the Materials Project", "solid Cu₃Se₂ from the Materials Project"], "adds_to_formation_energy_eV": 0.1}}, "structure": {"cell": {"a": 9.788, "b": 10.547, "c": 7.909, "beta": 102.94}, "sites": [["Cu", "4e", 0.0642, 0.1213, 0.0348], ["C", "4e", 0.0485, 0.5316, 0.9493], ["C", "4e", 0.2384, 0.1262, 0.4576], ["C", "4e", 0.295, 0.5443, 0.1259], ["C", "4e", 0.4098, 0.0313, 0.6495], ["C", "4e", 0.4634, 0.2432, 0.5334], ["N", "4e", 0.1905, 0.0152, 0.5072], ["N", "4e", 0.3733, 0.1358, 0.5443], ["H", "4e", 0.0135, 0.5117, 0.8108], ["H", "4e", 0.0518, 0.634, 0.9702], ["H", "4e", 0.2768, 0.634, 0.182], ["H", "4e", 0.4188, 0.171, 0.0765], ["H", "4e", 0.4331, 0.7234, 0.8864], ["H", "4e", 0.4719, 0.243, 0.8996], ["H", "4e", 0.5136, 0.0214, 0.7307], ["Se", "4e", 0.1381, 0.2454, 0.3057], ["I", "4e", 0.209, 0.591, 0.5619]], "relaxed_in": "r²SCAN+rVV10", "starting_structure": "a measured one from the Crystallography Open Database"}, "ground_state": {"method": "r²SCAN+rVV10", "program": "our DFT code", "energy_above_hull_meV_per_atom": 210, "magnetic_order": "none"}, "notes_on_the_results": {"notes": ["Aligned by the mean electrostatic potential, HSE06's valence-band top lies 0.61 eV below r²SCAN+rVV10's, and its conduction-band bottom 0.35 eV above r²SCAN+rVV10's, whose gap is 2.59 eV with the supercell's settings. These values leave out spin–orbit coupling, which narrows the ground state's gap by 0.08 eV. Unless it is said below, a deep level stays put while those edges move, so its depth changes by that edge's shift.", "The level (0/−1) isn't settled: at a charge of 0, no state was found that holds its hole, but with a calculated band mass of 4.5 free-electron masses that would be bound too tightly for a hydrogen-like model. It isn't known whether the defect can turn positive.", "At a charge of −1, its 2 nearest Se (at first 2.48 to 2.52 Å away) move about 0.1 Å outwards, its 2 nearest I (at first 2.63 Å away) move about 0.1 Å outwards, its 3 nearest H (at first 2.73 to 2.91 Å away) move about 0.05 Å inwards, and its nearest Cu (at first 2.85 Å away) moves by under 0.05 Å on average.", "By these energies the crystal can't form from H₂, I₂ and N₂ at 1000 K and 1 bar (−0.71 eV for H, −1.06 eV for I and −1.03 eV for N), so, of the growths that its competing phases allow, the one that needs the least of those gases is taken, whether or not it is the best. These energies put the crystal 210 meV per atom above its competing phases of other formulas, so it is taken as level with them, which narrows the chemical potentials' range or fixes them.", "These further numbers aren't settled. With a calculated band mass of 4.5 free-electron masses, a hydrogen-like model would bind the hole at a charge of 0 by roughly 2.6 eV, though it doesn't hold for so tight an orbit.", "These numbers aren't settled, and are only for information. With the Fermi level at the valence-band top, the formation energy came out at 0.76 eV or less at a charge of 0. A bound isn't a run's energy, but that of the next charge with a weakly bound carrier added.", "With the Fermi level less than 2.54 eV below the conduction-band bottom its energy is below zero, so it would form until it had pushed the Fermi level back. No growth is in equilibrium with so unstable a crystal. Its own atoms' chemical potentials are on average 0.21 eV higher than those that are used, and one element's may be many times that, which would shift the formation energies, but not the levels.", "HSE06 often makes so wide a gap too narrow, by a few tenths of an eV or, in the widest, by over 2 eV, so levels may lie further from one edge or both than is given, and one just inside the true gap may be missed. The edges' error also passes into the formation energies of charged states, and of those with a shallow or localised carrier."], "on_the_method": {"known_error": "This sort of defect wasn't checked systematically, but donors' levels deeper than 0.1 eV were 0.4 eV from measured ones on average, and anion vacancies' 0.6 eV; formation energies were 0.5 eV off for Schottky and Frenkel pairs, nearly all in halides, and a like calculation of neutral oxygen vacancies was 0.8 eV off."}}, "run_times": {"this_property": ["Our DFT code, r²SCAN single point, 2 runs (68 atoms): 11 s (12 k-points) and 23 s (48 k-points) on 16 vCPUs (AMD EPYC).", "Our DFT code, r²SCAN single point with band energies, 4 runs (68 atoms): from 15 s (12 k-points, bands at 17 k-points) to 41 s (12 k-points, bands at 63 k-points) on 16 vCPUs (AMD EPYC), summing to 98 s.", "Our DFT code, HSE06 single point with band energies (68 atoms, 12 k-points, bands at 2 k-points): 5.5 min on 32 vCPUs (AMD EPYC).", "Our DFT code, r²SCAN DFPT Γ-point phonons, permittivity and Born charges with their ground state (68 atoms, 24 k-points, further k-points of its own for the field's response): 7.0 min on 16 vCPUs (AMD EPYC).", "pydefect, finite-size charge corrections, 7 runs: 2 to 3 s each on 4 vCPUs (AMD EPYC), summing to 17 s.", "Its runs, timed or not, include those on the perfect crystal, and any on an element, but not those behind its hull of competing phases."]}}